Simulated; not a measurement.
{"formula": "CsVHP3O10", "space_group": "C2/c", "property": "infrared spectrum", "method": {"name": "r²SCAN+U (U = 1 eV on V), from the harmonic vibrations at Γ and the Born charges, with those charges from Berry phases, and with the electronic permittivity in HSE06", "program": "dft", "known_error": "In our tests of r²SCAN on 200 measured infrared and Raman lines of 41 crystals, half of the frequencies were within 1.6% and nine in ten within 7%, soft ones worst, but no intensity was compared with a measurement; none of those tests was on a magnet."}, "notes": ["In our tests HSE06's electronic permittivity was 5% below the measured one in MnO, and 7 to 25% below PBEsol+U's in four oxides.", "By symmetry, the optical modes are 20Ag + 22Bg, seen in Raman spectra alone; and 25Au + 26Bu, seen in infrared spectra alone.", "Only a few kinds of bond are examined in naming a mode's motion, so it may also stretch others.", "The lines are at their harmonic, transverse frequencies, and a negative one is imaginary. Stability away from Γ wasn't calculated. Intensities are areas, averaged over directions and for a mole of the formula as it's written. A relative one has the largest as 100, and is null where symmetry forbids the line. Brackets give the direction of the field that is absorbed. Only the main shares of the kinetic energy are given.", "The remaining notes are on the crystal's structure and ground state.", "In our tests on oxides, the gap in r²SCAN with a U missed measured ones by 0.5 eV on average, and was about as often too wide as too narrow.", "r²SCAN+U can choose the wrong magnetic order, or give one to a crystal that really has none."], "caution": "Some of these results are doubtful; see the notes after them.", "values": {"infrared_active_lines": 51, "strongest_line_cm-1": null, "as_calculated_for_the_unstable_structure": {"strongest_line_cm-1": null, "its_intensity_km_per_mol": null, "total_intensity_km_per_mol": 21640, "highest_polar_longitudinal_frequency_cm-1": 1422, "lines": [{"frequency_cm-1": -390, "symmetry": "Bu (⊥ b)", "relative_intensity": 100, "raman_active": false, "kinetic_energy": "H 51%, P 25%"}, {"frequency_cm-1": -317, "symmetry": "Au (∥ b)", "relative_intensity": 86, "raman_active": false, "kinetic_energy": "H 42%, P 22%, O 18%"}, {"frequency_cm-1": 34, "symmetry": "Bu (⊥ b)", "relative_intensity": 0, "raman_active": false, "kinetic_energy": "Cs 69%, O 16%"}, {"frequency_cm-1": 41, "symmetry": "Bg", "relative_intensity": null, "raman_active": true, "kinetic_energy": "Cs 76%, O 16%"}, {"frequency_cm-1": 49, "symmetry": "Bg", "relative_intensity": null, "raman_active": true, "kinetic_energy": "Cs 69%, O 23%"}, {"frequency_cm-1": 57, "symmetry": "Ag", "relative_intensity": null, "raman_active": true, "kinetic_energy": "Cs 93%"}, {"frequency_cm-1": 72, "symmetry": "Au (∥ b)", "relative_intensity": 1, "raman_active": false, "kinetic_energy": "Cs 58%, O 27%"}, {"frequency_cm-1": 74, "symmetry": "Bu (⊥ b)", "relative_intensity": 0, "raman_active": false, "kinetic_energy": "Cs 65%, O 20%"}, {"frequency_cm-1": 74, "symmetry": "Bg", "relative_intensity": null, "raman_active": true, "kinetic_energy": "O 43%, Cs 42%, P 16%"}, {"frequency_cm-1": 82, "symmetry": "Bg", "relative_intensity": null, "raman_active": true, "kinetic_energy": "O 86%"}, {"frequency_cm-1": 102, "symmetry": "Bu (⊥ b)", "relative_intensity": 0, "raman_active": false, "kinetic_energy": "O 89%"}, {"frequency_cm-1": 102, "symmetry": "Au (∥ b)", "relative_intensity": 0, "raman_active": false, "kinetic_energy": "O 74%"}, {"frequency_cm-1": 110, "symmetry": "Ag", "relative_intensity": null, "raman_active": true, "kinetic_energy": "O 73%, P 22%"}, {"frequency_cm-1": 127, "symmetry": "Au (∥ b)", "relative_intensity": 0, "raman_active": false, "kinetic_energy": "O 69%, P 18%"}, {"frequency_cm-1": 130, "symmetry": "Bu (⊥ b)", "relative_intensity": 0, "raman_active": false, "kinetic_energy": "O 81%, P 17%"}, {"frequency_cm-1": 140, "symmetry": "Bu (⊥ b)", "relative_intensity": 0, "raman_active": false, "kinetic_energy": "O 80%"}, {"frequency_cm-1": 142, "symmetry": "Bg", "relative_intensity": null, "raman_active": true, "kinetic_energy": "O 73%, P 25%"}, {"frequency_cm-1": 145, "symmetry": "Ag", "relative_intensity": null, "raman_active": true, "kinetic_energy": "O 71%, P 28%"}, {"frequency_cm-1": 167, "symmetry": "Ag", "relative_intensity": null, "raman_active": true, "kinetic_energy": "O 83%, P 16%"}, {"frequency_cm-1": 179, "symmetry": "Bu (⊥ b)", "relative_intensity": 0, "raman_active": false, "kinetic_energy": "O 69%, V 18%"}, {"frequency_cm-1": 180, "symmetry": "Au (∥ b)", "relative_intensity": 2, "raman_active": false, "kinetic_energy": "O 70%, P 15%"}, {"frequency_cm-1": 200, "symmetry": "Au (∥ b)", "relative_intensity": 0, "raman_active": false, "kinetic_energy": "O 63%, V 22%"}, {"frequency_cm-1": 201, "symmetry": "Bg", "relative_intensity": null, "raman_active": true, "kinetic_energy": "O 78%, P 22%"}, {"frequency_cm-1": 214, "symmetry": "Ag", "relative_intensity": null, "raman_active": true, "kinetic_energy": "O 80%, P 20%"}, {"frequency_cm-1": 219, "symmetry": "Bu (⊥ b)", "relative_intensity": 1, "raman_active": false, "kinetic_energy": "O 69%, V 25%"}, {"frequency_cm-1": 228, "symmetry": "Bg", "relative_intensity": null, "raman_active": true, "kinetic_energy": "O 83%, P 17%"}, {"frequency_cm-1": 247, "symmetry": "Au (∥ b)", "relative_intensity": 8, "raman_active": false, "kinetic_energy": "V 49%, O 46%"}, {"frequency_cm-1": 259, "symmetry": "Au (∥ b)", "relative_intensity": 0, "raman_active": false, "kinetic_energy": "O 78%"}, {"frequency_cm-1": 277, "symmetry": "Bg", "relative_intensity": null, "raman_active": true, "kinetic_energy": "O 80%, P 20%"}, {"frequency_cm-1": 285, "symmetry": "Bu (⊥ b)", "relative_intensity": 2, "raman_active": false, "kinetic_energy": "O 48%, V 41%"}, {"frequency_cm-1": 305, "symmetry": "Ag", "relative_intensity": null, "raman_active": true, "kinetic_energy": "O 94%"}, {"frequency_cm-1": 310, "symmetry": "Bg", "relative_intensity": null, "raman_active": true, "kinetic_energy": "O 87%"}, {"frequency_cm-1": 314, "symmetry": "Bu (⊥ b)", "relative_intensity": 15, "raman_active": false, "kinetic_energy": "V 54%, O 38%"}, {"frequency_cm-1": 314, "symmetry": "Au (∥ b)", "relative_intensity": 6, "raman_active": false, "kinetic_energy": "O 75%, V 16%"}, {"frequency_cm-1": 332, "symmetry": "Ag", "relative_intensity": null, "raman_active": true, "kinetic_energy": "O 89%"}, {"frequency_cm-1": 346, "symmetry": "Bu (⊥ b)", "relative_intensity": 2, "raman_active": false, "kinetic_energy": "O 74%"}, {"frequency_cm-1": 348, "symmetry": "Bg", "relative_intensity": null, "raman_active": true, "kinetic_energy": "O 94%"}, {"frequency_cm-1": 350, "symmetry": "Ag", "relative_intensity": null, "raman_active": true, "kinetic_energy": "O 96%"}, {"frequency_cm-1": 353, "symmetry": "Au (∥ b)", "relative_intensity": 9, "raman_active": false, "kinetic_energy": "O 80%, V 19%"}, {"frequency_cm-1": 367, "symmetry": "Bu (⊥ b)", "relative_intensity": 9, "raman_active": false, "kinetic_energy": "O 59%, V 39%"}, {"frequency_cm-1": 374, "symmetry": "Ag", "relative_intensity": null, "raman_active": true, "kinetic_energy": "O 89%"}, {"frequency_cm-1": 383, "symmetry": "Au (∥ b)", "relative_intensity": 0, "raman_active": false, "kinetic_energy": "O 61%, V 31%"}, {"frequency_cm-1": 395, "symmetry": "Au (∥ b)", "relative_intensity": 2, "raman_active": false, "kinetic_energy": "O 60%, V 32%"}, {"frequency_cm-1": 418, "symmetry": "Bu (⊥ b)", "relative_intensity": 4, "raman_active": false, "kinetic_energy": "O 72%, P 16%"}, {"frequency_cm-1": 439, "symmetry": "Bg", "relative_intensity": null, "raman_active": true, "kinetic_energy": "O 69%, P 31%"}, {"frequency_cm-1": 466, "symmetry": "Bu (⊥ b)", "relative_intensity": 8, "raman_active": false, "kinetic_energy": "O 60%, P 22%, V 16%"}, {"frequency_cm-1": 475, "symmetry": "Ag", "relative_intensity": null, "raman_active": true, "kinetic_energy": "O 80%, P 20%"}, {"frequency_cm-1": 476, "symmetry": "Au (∥ b)", "relative_intensity": 12, "raman_active": false, "kinetic_energy": "O 63%, P 19%, V 15%"}, {"frequency_cm-1": 483, "symmetry": "Bg", "relative_intensity": null, "raman_active": true, "kinetic_energy": "O 73%, P 27%"}, {"frequency_cm-1": 489, "symmetry": "Bu (⊥ b)", "relative_intensity": 2, "raman_active": false, "kinetic_energy": "O 69%, P 22%"}, {"frequency_cm-1": 490, "symmetry": "Au (∥ b)", "relative_intensity": 0, "raman_active": false, "kinetic_energy": "O 73%"}, {"frequency_cm-1": 500, "symmetry": "Ag", "relative_intensity": null, "raman_active": true, "kinetic_energy": "O 86%"}, {"frequency_cm-1": 506, "symmetry": "Bg", "relative_intensity": null, "raman_active": true, "kinetic_energy": "O 65%, P 35%"}, {"frequency_cm-1": 516, "symmetry": "Bg", "relative_intensity": null, "raman_active": true, "kinetic_energy": "O 87%"}, {"frequency_cm-1": 530, "symmetry": "Ag", "relative_intensity": null, "raman_active": true, "kinetic_energy": "O 70%, P 30%"}, {"frequency_cm-1": 559, "symmetry": "Au (∥ b)", "relative_intensity": 4, "raman_active": false, "kinetic_energy": "O 62%, P 27%"}, {"frequency_cm-1": 560, "symmetry": "Ag", "relative_intensity": null, "raman_active": true, "kinetic_energy": "O 78%, P 22%"}, {"frequency_cm-1": 576, "symmetry": "Bu (⊥ b)", "relative_intensity": 14, "raman_active": false, "kinetic_energy": "O 57%, P 25%"}, {"frequency_cm-1": 584, "symmetry": "Au (∥ b)", "relative_intensity": 0, "raman_active": false, "kinetic_energy": "O 70%, P 17%"}, {"frequency_cm-1": 589, "symmetry": "Bu (⊥ b)", "relative_intensity": 11, "raman_active": false, "kinetic_energy": "O 77%"}, {"frequency_cm-1": 595, "symmetry": "Bg", "relative_intensity": null, "raman_active": true, "kinetic_energy": "O 75%, P 25%"}, {"frequency_cm-1": 635, "symmetry": "Bu (⊥ b)", "relative_intensity": 12, "raman_active": false, "kinetic_energy": "O 77%, P 18%"}, {"frequency_cm-1": 658, "symmetry": "Ag", "relative_intensity": null, "raman_active": true, "kinetic_energy": "O 79%, P 21%"}, {"frequency_cm-1": 669, "symmetry": "Bg", "relative_intensity": null, "raman_active": true, "kinetic_energy": "O 78%, P 22%"}, {"frequency_cm-1": 671, "symmetry": "Au (∥ b)", "relative_intensity": 28, "raman_active": false, "kinetic_energy": "O 83%"}, {"frequency_cm-1": 730, "symmetry": "Au (∥ b)", "relative_intensity": 3, "raman_active": false, "kinetic_energy": "O 49%, P 45%"}, {"frequency_cm-1": 738, "symmetry": "Ag", "relative_intensity": null, "raman_active": true, "kinetic_energy": "O 56%, P 44%"}, {"frequency_cm-1": 784, "symmetry": "Bu (⊥ b)", "relative_intensity": 2, "raman_active": false, "kinetic_energy": "P 58%, O 40%", "motion": "stretches P–O"}, {"frequency_cm-1": 803, "symmetry": "Bg", "relative_intensity": null, "raman_active": true, "kinetic_energy": "P 56%, O 44%", "motion": "stretches P–O"}, {"frequency_cm-1": 925, "symmetry": "Bg", "relative_intensity": null, "raman_active": true, "kinetic_energy": "O 82%, P 18%", "motion": "stretches P–O"}, {"frequency_cm-1": 946, "symmetry": "Bu (⊥ b)", "relative_intensity": 32, "raman_active": false, "kinetic_energy": "O 77%, P 20%", "motion": "stretches P–O"}, {"frequency_cm-1": 991, "symmetry": "Au (∥ b)", "relative_intensity": 2, "raman_active": false, "kinetic_energy": "O 77%, P 22%", "motion": "stretches P–O"}, {"frequency_cm-1": 995, "symmetry": "Ag", "relative_intensity": null, "raman_active": true, "kinetic_energy": "O 76%, P 24%", "motion": "stretches P–O"}, {"frequency_cm-1": 1024, "symmetry": "Au (∥ b)", "relative_intensity": 2, "raman_active": false, "kinetic_energy": "O 90%", "motion": "stretches P–O"}, {"frequency_cm-1": 1032, "symmetry": "Bu (⊥ b)", "relative_intensity": 22, "raman_active": false, "kinetic_energy": "O 79%, P 19%", "motion": "stretches P–O"}, {"frequency_cm-1": 1033, "symmetry": "Ag", "relative_intensity": null, "raman_active": true, "kinetic_energy": "O 88%", "motion": "stretches P–O"}, {"frequency_cm-1": 1055, "symmetry": "Bg", "relative_intensity": null, "raman_active": true, "kinetic_energy": "O 85%, P 15%", "motion": "stretches P–O"}, {"frequency_cm-1": 1088, "symmetry": "Ag", "relative_intensity": null, "raman_active": true, "kinetic_energy": "O 69%, P 31%", "motion": "stretches P–O"}, {"frequency_cm-1": 1094, "symmetry": "Au (∥ b)", "relative_intensity": 32, "raman_active": false, "kinetic_energy": "O 61%, P 35%", "motion": "stretches P–O"}, {"frequency_cm-1": 1099, "symmetry": "Bu (⊥ b)", "relative_intensity": 36, "raman_active": false, "kinetic_energy": "O 57%, P 38%", "motion": "stretches P–O"}, {"frequency_cm-1": 1113, "symmetry": "Au (∥ b)", "relative_intensity": 5, "raman_active": false, "kinetic_energy": "O 61%, P 27%", "motion": "stretches P–O"}, {"frequency_cm-1": 1118, "symmetry": "Bu (⊥ b)", "relative_intensity": 4, "raman_active": false, "kinetic_energy": "H 91%", "motion": "bends HO₂ groups"}, {"frequency_cm-1": 1121, "symmetry": "Au (∥ b)", "relative_intensity": 2, "raman_active": false, "kinetic_energy": "H 81%", "motion": "bends HO₂ groups"}, {"frequency_cm-1": 1131, "symmetry": "Ag", "relative_intensity": null, "raman_active": true, "kinetic_energy": "O 74%, P 26%", "motion": "stretches P–O"}, {"frequency_cm-1": 1161, "symmetry": "Bg", "relative_intensity": null, "raman_active": true, "kinetic_energy": "O 62%, P 38%", "motion": "stretches P–O"}, {"frequency_cm-1": 1184, "symmetry": "Bg", "relative_intensity": null, "raman_active": true, "kinetic_energy": "O 61%, P 39%", "motion": "stretches P–O"}, {"frequency_cm-1": 1202, "symmetry": "Bu (⊥ b)", "relative_intensity": 31, "raman_active": false, "kinetic_energy": "O 54%, P 45%", "motion": "stretches P–O"}, {"frequency_cm-1": 1205, "symmetry": "Ag", "relative_intensity": null, "raman_active": true, "kinetic_energy": "O 64%, P 36%", "motion": "stretches P–O"}, {"frequency_cm-1": 1272, "symmetry": "Bu (⊥ b)", "relative_intensity": 15, "raman_active": false, "kinetic_energy": "O 37%, P 33%, H 29%", "motion": "stretches P–O"}, {"frequency_cm-1": 1280, "symmetry": "Bg", "relative_intensity": null, "raman_active": true, "kinetic_energy": "O 58%, P 42%", "motion": "stretches P–O"}, {"frequency_cm-1": 1298, "symmetry": "Au (∥ b)", "relative_intensity": 4, "raman_active": false, "kinetic_energy": "O 34%, H 34%, P 32%", "motion": "stretches P–O"}, {"frequency_cm-1": 1414, "symmetry": "Bu (⊥ b)", "relative_intensity": 3, "raman_active": false, "kinetic_energy": "H 96%", "motion": "bends HO₂ groups"}, {"frequency_cm-1": 1415, "symmetry": "Au (∥ b)", "relative_intensity": 0, "raman_active": false, "kinetic_energy": "H 96%", "motion": "bends HO₂ groups"}]}}, "structure": {"cell": {"a": 12.144, "b": 8.787, "c": 9.018, "beta": 110.63}, "sites": [["Cs", "4e", 0, 0.0599, 0.25], ["V", "4c", 0.25, 0.25, 0], ["H", "4d", 0.25, 0.25, 0.5], ["P", "4e", 0, 0.6247, 0.25], ["P", "8f", 0.2068, 0.4395, 0.301], ["O", "8f", 0.0718, 0.287, 0.8933], ["O", "8f", 0.0827, 0.4854, 0.6955], ["O", "8f", 0.1753, 0.3197, 0.401], ["O", "8f", 0.2138, 0.065, 0.1013], ["O", "8f", 0.2407, 0.125, 0.8139]], "relaxed_in": "r²SCAN+U (U = 1 eV on V)", "starting_structure": "a calculated one from the Materials Project"}, "ground_state": {"method": "r²SCAN+U", "program": "dft", "energy_above_hull_meV_per_atom": 0, "magnetic_order": "antiferromagnetic"}, "notes_on_the_results": {"notes": ["The mode at 390i cm⁻¹ would give the strongest line if its frequency were real. The second strongest line, at 317i cm⁻¹, is 86% as strong as the strongest, so a small error could make them change places. No line or strength counts as a value, since the structure is unstable.", "The Born charges, as means over directions and each element's atoms, are 1.35 for Cs, 3.84 for V, 1.19 for H, 3.79 for P and −1.77 for O. A line's dipole needn't follow from the mean Born charges, since their principal values run from 2.72 to 4.41 for V, from 0.24 to 2.98 for H, from 2.85 to 4.71 for P and from −3.70 to −0.87 for O.", "An imaginary frequency means that in r²SCAN+U the crystal would distort along that vibration. Moving the atoms along the vibration at 390i cm⁻¹ would lower the space group to Cc.", "A proton lies in a short hydrogen bond, which harmonic vibrations describe poorly."]}, "run_times": {"this_property": ["r²SCAN+U finite-difference Γ-point phonons with their ground state (32 atoms, 45 k-points, spin-polarised): 44 min on 16 vCPUs (AMD EPYC).", "r²SCAN+U single point with Berry-phase polarisation, 49 runs (32 atoms, 4×4×4 k-mesh, spin-polarised): 27 to 69 s each on 16 vCPUs (AMD EPYC), summing to 43 min.", "HSE06 single point (32 atoms, 12 k-points, spin-polarised): 20 min on 16 vCPUs (AMD EPYC).", "HSE06 DFPT permittivity and Born charges with their ground state (32 atoms, 12 k-points, further k-points of its own for the field's response, spin-polarised): 7.3 min on 32 vCPUs (AMD EPYC).", "Together these used 32 vCPU-hours."]}}